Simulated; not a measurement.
{"formula": "Zn2SnO4", "space_group": "P4_122", "property": "point defect", "of": {"defect": "interstitial O"}, "method": {"name": "HSE06 supercell at one k-point, with the atoms relaxed from where r²SCAN left them after a search in PBEsol, and corrected for its size, with r²SCAN's changes of energy in a larger supercell of 280 atoms", "program": "VASP 6.6.1, with our DFT code for the band gap and the permittivities, and pydefect 0.10.1 for the correction", "known_error": "This sort of defect wasn't checked systematically, but donors' levels deeper than 0.1 eV were 0.3 eV from measured ones on average, and anion vacancies' 0.5 eV; those tests had no larger supercell and no relaxation in the hybrid."}, "notes": ["Each charge's spin was chosen in PBEsol, at a k-point that splits degenerate levels, so a higher one may be the true one. Only its likeliest places were calculated, so a lower one may have been missed. Only the nearest neighbours are listed, so longer bonds may be left out.", "The remaining notes are on the crystal's structure and ground state.", "The gap of an oxide of Zn, Cd, In or tetravalent Sn in r²SCAN is often half the real one."], "caution": "Some of these results are doubtful; see the notes after them.", "structure": {"cell": {"a": 6.133, "c": 8.615}, "sites": [["Zn", "4a", 0, 0.2249, 0], ["Zn", "4c", 0.2538, 0.2538, 0.375], ["Sn", "4b", 0.5, 0.234, 0], ["O", "8d", 0.0102, 0.2554, 0.7561], ["O", "8d", 0.2574, 0.4776, 0.9901]], "relaxed_in": "r²SCAN", "starting_structure": "a calculated one from the Alexandria database"}, "values": {"host_band_gap_eV": 3.32, "stable_charges": [1, 0, -2], "transition_levels": [{"charges": "+1/0", "above_valence_band_eV": 0.92, "below_conduction_band_eV": 2.39}, {"charges": "0/-2", "above_valence_band_eV": 3.12, "below_conduction_band_eV": 0.2}], "capture_of_a_carrier": {"charge_before": 1, "captures": "electron", "zero_phonon_line_eV": 2.39, "relaxation_energy_eV": 1.48, "mean_phonon_energy_meV": 90, "huang_rhys_factor": 16.4, "classical_barrier_to_nonradiative_capture_eV": 0.14, "emission_peak_if_radiative_eV": 0.91, "emission_width_at_300_K_eV": 0.89}}, "ground_state": {"method": "r²SCAN", "program": "our DFT code", "energy_above_hull_meV_per_atom": 8, "magnetic_order": "none"}, "notes_on_the_results": {"notes": ["Charges from +2 to −2 were calculated, in a supercell of 112 atoms whose images lie 12.2 Å apart. There, at one mean-value k-point, away from Γ, VASP relaxed 36 defect structures with PBEsol, and then, with r²SCAN, the best at each charge that the defect held. A relaxation stops, often at its first step in the second functional, once it is predicted to gain under 4 meV more in the first or 8 meV in the second, and that gain is counted. One that runs out of steps may have up to 50 meV left. The size correction (after Kumagai and Oba) uses a static permittivity of 11.0.", "VASP then relaxed the perfect cell and four of the defect's structures in HSE06, on the same lattice. The perfect cell's atoms moved by up to 0.02 Å, which gained 0.13 eV, and the defect's structures were given the same moves beforehand. The valence-band top is the perfect cell's highest level, moved by r²SCAN's step from its k-point to the true top. The gap of 3.32 eV is HSE06's by our DFT code on r²SCAN's structure, plus the 0.06 eV by which relaxing widened it at the cell's k-point. These values leave out spin–orbit coupling, which hardly changes the ground state's gap.", "With r²SCAN, VASP also relaxed the states that are stable or nearly so in a larger supercell, of 280 atoms whose images lie 16.2 Å apart, and corrected them likewise. That changed their energies by −0.03 eV at +1, −0.03 eV at 0, −0.07 eV at −1 and −0.24 eV at −2. HSE06 wasn't run in that cell, and its energies at those charges are given the same changes.", "As the Fermi level rises through the gap, the defect's charge goes from +1 to 0, then −2. (+1/0) lies 0.92 eV above the valence-band top and 2.39 eV below the conduction-band bottom. (0/−2) lies 3.12 eV above the valence-band top and 0.20 eV below the conduction-band bottom. It takes more than one electron at once (negative U), and there the charge −1 lies 0.20 eV higher.", "Counting from the valence-band top, the study from r²SCAN's energies, in HSE06's gap of 3.26 eV on r²SCAN's structure, has (+1/0) at 1.09 eV; (0/−2) at 3.01 eV.", "At a charge of −2, it has 3 Zn at 1.96 to 2.10 Å, 1 Sn at 2.09 Å and 1 O at 2.37 Å, and one O atom has moved 1.1 Å away from it. At a charge of 0, it has 1 O at 1.43 Å, and one O atom has moved 0.7 Å away from it. At a charge of +1, with one unpaired electron and 86% of the atoms' spin on two O, it has 1 O at 1.32 Å, and one O atom has moved 0.7 Å away from it.", "The defect's own relaxation in HSE06 gained 0.28 eV at +1, 0.07 eV at 0, 0.04 eV at −1 and 0.03 eV at −2.", "At a charge of +1 the defect can capture an electron from the conduction-band bottom, which frees 2.39 eV. The atoms then move, by 2.9 amu^½ Å in mass-weighted distance, and give 1.48 eV to phonons, so the emission peaks at 0.91 eV. Of that relaxation, 0.30 eV is the correction for the cell's size, mostly for the ions' polarisation beyond it. The motion and its forces are only those within the cell. By the forces that set off that motion, the phonons' mean energy is 90 meV, and so the Huang–Rhys factor is 16. That makes the band 0.86 eV wide at half its height in the cold, and 0.89 eV at 300 K. The two states' parabolas cross 0.14 eV up, which is the classical barrier to capture without light. Any error in HSE06's gap passes into these energies. Stiff modes rule the phonons' mean energy, so the Huang–Rhys factor is a lower bound. In our one test, HSE06 put the emission of C in GaN 0.6 eV too low.", "That near the conduction-band bottom, and at so high a charge, (0/−2) may not lie in the gap at all, given the error of the correction for the cell's size.", "HSE06 often makes so wide a gap too narrow, by a few tenths of an eV or, in the widest, by over 2 eV, so levels may lie further from one edge or both than is given, and one just inside the true gap may be missed."]}, "run_times": {"this_property": ["Our DFT code, HSE06 single point with band energies (28 atoms, 32 k-points, bands at 2 k-points): 2.3 min on 16 vCPUs (AMD EPYC).", "Our DFT code, r²SCAN single point with band energies (28 atoms, 64 k-points, bands at 4 k-points): 20 s on 4 vCPUs (AMD EPYC).", "Our DFT code, r²SCAN DFPT Γ-point phonons, permittivity and Born charges with their ground state (28 atoms, 54 k-points, further k-points of its own for the field's response): 2.7 min on 16 vCPUs (AMD EPYC).", "pydefect, finite-size charge corrections, 36 runs: 2 to 3 s each on 4 vCPUs, summing to 91 s.", "Its runs, timed or not, include those on the perfect crystal, and the semilocal search for the defect's structures."]}}